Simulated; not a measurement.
{"material": "amorphous Ta₆₀La₂₉Si₆Hf₅ oxide", "family": "amorphous high-κ oxides", "design": {"base": "Ta", "second": "Si", "second_percent": 6, "third": "Hf", "third_percent": 5, "fourth": "La", "fourth_percent": 29, "nitrogen": 0}, "nominal_atomic_percent": {"Hf": 1.58, "La": 9.19, "O": 68.3, "Si": 1.9, "Ta": 19.02}, "method": "One cell of this glass, which learned potentials quenched from the melt and DFT then relaxed. One cell's values scatter about the glass's. Springs kept the hot anions from pairing. So fast a quench leaves more disorder than a real glass has, and the composition may really crystallise or unmix. VASP then calculated the cells in r²SCAN+rVV10 at one k-point, without spin. A cell counts as relaxed if no force is over 0.15 eV/Å. A learned potential proposes how the ions follow a strain or a field, and directions in which it slides are pinned. That can leave one cell's modulus a fifth too high. The moduli are Voigt's averages, an upper bound. Neighbours are counted within 1.32 times the cation's usual distance to its three nearest anions, and their means are over the cations. The mean bond length averages each kind of bond's median. The formation energy is from the elements' crystals and molecules, whose runs had their own cutoff and k-meshes, with no correction. The electrons' responses are plain r²SCAN's. The spectrum is of independent electrons on a finer mesh, with the empty bands raised by HSE06's shift. Tauc's line is fitted where α is 30,000 to 200,000 per cm, and no gap is given where it ends well below the cells' lowest transitions. The index is at 633 nm, from ε∞ in a finite field, with that spectrum's dispersion.", "check_against_measurements": {"summary": "Against measurements on dense films and bulk glasses of oxides and oxynitrides, this method's mean error, and its root-mean-square error in a change, were: density 1% low and 5% (45 cases); Young's modulus 18% low and 21% (29 cases); index 1% high and 3% (34 cases); dielectric constant κ 3% low and 37% (76 cases); Tauc gap 13% low and 23% (31 cases, and 1 with no value). Over amorphous materials of all sorts, they were 1% high and 2% for 50 bond lengths, and 1% high and 13% for 53 coordination numbers. No formation energy or thermal conductivity was compared.", "properties": {"density": {"bar": "met", "least_change_taken_as_resolved": "12%"}, "Young's modulus": {"bar": "missed, with an error in a change of 21% (23% among films), against a bar of 11% and 64% for predicting no change", "least_change_taken_as_resolved": "26%"}, "refractive index": {"bar": "missed, with an error in a change of 4.1% among films, against a bar of 3.5% and 19% for predicting no change", "least_change_taken_as_resolved": "7%"}, "dielectric constant κ": {"bar": "missed, with an error in a change of 37% (45% among films), against a bar of 15% and 90% for predicting no change", "least_change_taken_as_resolved": "57%"}, "Tauc gap": {"bar": "missed, with an error in a change of 23%, against a bar of 9% and 39% for predicting no change", "least_change_taken_as_resolved": "26%"}, "mean bond length": {"bar": "missed, with an error in a change of 2.7% among films, against a bar of 2% and 22% for predicting no change", "least_change_taken_as_resolved": "4%"}, "mean coordination number": {"bar": "missed, with an error in a change of 13% (15% among films), against a bar of 10% and 69% for predicting no change", "least_change_taken_as_resolved": "17%"}}}, "atoms_in_the_cell": {"Hf": 1, "La": 9, "O": 67, "Si": 2, "Ta": 19}, "density_g_per_cm3": 7.489, "youngs_modulus_gpa": 110.986, "mean_coordination": 6.355, "mean_bond_length_angstrom": 2.167, "formation_energy_ev_per_atom": -3.324, "static_dielectric_constant": 21.997, "refractive_index": 2.095, "tauc_gap_ev": 4.852, "bulk_modulus_gpa": 90.562, "shear_modulus_gpa": 42.827, "electronic_dielectric_constant": 4.233, "hse06_gap_between_levels_at_gamma_ev": 4.804, "failures": [], "structure_from_the_learned_potential": {"cubic_cell_side_angstrom": 11.052, "positions_angstrom": {"Hf": [[2.977, 10.536, 0.809]], "La": [[1.395, 2.776, 10.577], [5.497, 2.321, 10.365], [6.349, 6.355, 9.595], [6.558, 0.698, 3.209], [0.545, 5.911, 5.314], [8.185, 1.029, 7.443], [10.688, 5.876, 1.238], [10.189, 2.411, 2.632], [4.471, 6.529, 3.886]], "O": [[3.774, 6.734, 9.807], [8.702, 0.769, 1.875], [3.262, 2.641, 3.719], [6.776, 7.694, 0.516], [2.566, 4.328, 9.397], [3.499, 2.984, 0.77], [2.057, 0.504, 10.259], [2.547, 1.353, 5.766], [4.293, 2.746, 6.722], [8.705, 4.206, 1.098], [4.541, 4.77, 5.425], [7.591, 7.18, 7.563], [4.034, 0.205, 2.535], [0.264, 6.031, 8.095], [10.365, 11.036, 6.379], [10.825, 4.43, 10.414], [9.699, 2.456, 5.736], [9.239, 7.625, 1.472], [1.634, 0.69, 1.928], [9.486, 5.271, 6.453], [4.94, 4.5, 2.629], [8.453, 8.348, 4.076], [1.268, 6.791, 10.622], [10.016, 4.541, 3.954], [2.431, 4.86, 4.092], [9.631, 2.816, 8.414], [10.007, 7.948, 6.432], [8.431, 0.084, 4.552], [2.533, 5.185, 6.861], [6.678, 9.517, 2.245], [7.789, 3.282, 3.541], [2.437, 7.736, 7.817], [7.08, 5.172, 5.621], [8.597, 5.379, 9.239], [2.895, 9.111, 10.179], [10.872, 9.525, 4.115], [4.254, 8.684, 1.184], [6.233, 4.555, 0.123], [4.737, 0.014, 0.024], [5.949, 7.989, 4.9], [0.569, 9.844, 8.827], [2.977, 10.578, 7.963], [4.961, 9.715, 7.069], [7.155, 2.727, 6.139], [0.601, 1.301, 4.215], [0.298, 7.004, 3.209], [3.035, 6.018, 1.635], [1.151, 3.822, 1.803], [5.543, 8.792, 9.598], [7.859, 2.083, 10.144], [5.644, 1.084, 8.09], [10.22, 2.022, 0.116], [2.42, 7.553, 4.538], [5.036, 7.307, 7.584], [1.815, 8.802, 1.587], [5.2, 0.549, 5.214], [2.378, 10.084, 4.272], [7.772, 9.681, 6.613], [6.991, 6.097, 2.716], [1.071, 1.319, 7.987], [5.929, 4.3, 8.403], [1.039, 3.457, 5.95], [7.264, 10.677, 10.936], [9.694, 8.106, 9.249], [9.179, 10.811, 9.076], [6.304, 2.38, 1.559], [10.205, 10.092, 0.067]], "Si": [[1.621, 0.004, 8.772], [10.187, 9.611, 9.546]], "Ta": [[3.068, 4.049, 2.226], [2.9, 3.571, 5.533], [6.358, 8.378, 6.611], [9.174, 3.676, 9.944], [8.948, 0.546, 0.041], [9.491, 6.773, 7.812], [1.317, 8.59, 3.444], [9.304, 9.649, 5.197], [2.553, 0.742, 3.599], [0.359, 1.552, 6.093], [4.361, 0.67, 6.802], [8.648, 4.034, 5.182], [2.853, 7.412, 0.302], [5.897, 4.04, 6.591], [5.919, 9.442, 0.332], [6.86, 4.174, 1.867], [3.866, 8.707, 8.482], [7.704, 7.821, 2.38], [2.09, 5.894, 8.548]]}}, "structure_relaxed_by_dft": {"cubic_cell_side_angstrom": 10.995, "positions_angstrom": {"Hf": [[2.937, 10.466, 0.832]], "La": [[1.414, 2.766, 10.506], [5.46, 2.317, 10.302], [6.319, 6.333, 9.542], [6.53, 0.715, 3.2], [0.555, 5.91, 5.318], [8.107, 1.009, 7.387], [10.626, 5.803, 1.287], [10.165, 2.358, 2.66], [4.459, 6.497, 3.855]], "O": [[3.766, 6.695, 9.735], [8.674, 0.757, 1.867], [3.271, 2.606, 3.737], [6.732, 7.654, 0.513], [2.623, 4.274, 9.324], [3.485, 2.905, 0.789], [2.022, 0.484, 10.245], [2.517, 1.37, 5.8], [4.28, 2.731, 6.715], [8.67, 4.192, 1.046], [4.499, 4.744, 5.395], [7.54, 7.135, 7.499], [4.016, 0.158, 2.538], [0.253, 6.005, 8.03], [10.314, 10.974, 6.385], [10.807, 4.432, 10.334], [9.624, 2.437, 5.639], [9.207, 7.584, 1.451], [1.6, 0.622, 1.989], [9.423, 5.259, 6.399], [4.932, 4.445, 2.632], [8.436, 8.309, 4.058], [1.279, 6.721, 10.528], [9.964, 4.55, 3.887], [2.391, 4.812, 4.068], [9.635, 2.81, 8.302], [9.957, 7.945, 6.395], [8.365, 0.105, 4.581], [2.528, 5.158, 6.836], [6.676, 9.505, 2.2], [7.744, 3.261, 3.487], [2.398, 7.682, 7.763], [7.024, 5.177, 5.55], [8.574, 5.365, 9.161], [2.868, 9.051, 10.13], [10.812, 9.55, 4.057], [4.238, 8.624, 1.187], [6.165, 4.558, 0.12], [4.687, 0.007, 0.021], [5.931, 7.986, 4.795], [0.572, 9.759, 8.779], [2.968, 10.527, 7.95], [4.904, 9.651, 6.982], [7.116, 2.733, 6.079], [0.63, 1.322, 4.241], [0.271, 7.001, 3.232], [3.033, 5.947, 1.623], [1.14, 3.766, 1.794], [5.521, 8.765, 9.512], [7.84, 2.092, 10.044], [5.623, 1.057, 8.049], [10.174, 2.034, 0.082], [2.419, 7.497, 4.515], [4.996, 7.249, 7.5], [1.802, 8.731, 1.58], [5.113, 0.553, 5.155], [2.364, 10.021, 4.373], [7.713, 9.642, 6.6], [6.971, 6.052, 2.706], [1.065, 1.333, 8.003], [5.92, 4.263, 8.38], [0.995, 3.468, 5.978], [7.21, 10.663, 10.828], [9.607, 8.058, 9.218], [9.152, 10.769, 9.028], [6.286, 2.352, 1.512], [10.159, 10.035, 0.085]], "Si": [[1.602, 10.989, 8.753], [10.136, 9.552, 9.508]], "Ta": [[3.054, 3.992, 2.243], [2.864, 3.564, 5.546], [6.316, 8.331, 6.533], [9.161, 3.652, 9.855], [8.908, 0.556, 0.023], [9.428, 6.737, 7.778], [1.314, 8.571, 3.442], [9.284, 9.605, 5.2], [2.568, 0.713, 3.642], [0.329, 1.583, 6.115], [4.316, 0.66, 6.771], [8.595, 4.042, 5.127], [2.854, 7.365, 0.304], [5.859, 4.04, 6.56], [5.887, 9.417, 0.314], [6.833, 4.156, 1.848], [3.84, 8.651, 8.421], [7.673, 7.788, 2.366], [2.073, 5.868, 8.549]]}}, "run_times": ["melt and quench on the learned potential PET-MAD-S 1.6 (with VASP's single points, to correct its pressure), 6 runs (98 to 104 atoms): 6,032 to 8,514 s each on 4 vCPUs (AMD EPYC, Intel Xeon).", "r²SCAN+rVV10 relaxation in VASP, 6 runs (98 to 104 atoms): 497 to 9,189 s each on 16 vCPUs (AMD EPYC, Intel Xeon).", "r²SCAN response to a field in VASP, 4 runs (98 to 101 atoms): 1,964 to 4,275 s each on 16 vCPUs (AMD EPYC, Intel Xeon).", "r²SCAN+rVV10 force constants in VASP, 4 runs (98 to 101 atoms): 1,014 to 1,514 s each on 16 vCPUs (AMD EPYC, Intel Xeon).", "r²SCAN+rVV10 elastic constants in VASP, 6 runs (98 to 104 atoms): 1,031 to 2,067 s each on 16 vCPUs (AMD EPYC, Intel Xeon).", "HSE06 levels in VASP, 4 runs (98 to 101 atoms): 303 to 575 s each on 16 vCPUs (AMD EPYC, Intel Xeon).", "r²SCAN optical spectrum in VASP, 4 runs (98 to 101 atoms): 569 to 954 s each on 16 vCPUs (AMD EPYC, Intel Xeon)."]}